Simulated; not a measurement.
{"formula": "Ca2N2Se", "space_group": "P-1", "property": "electric field gradients and quadrupole couplings", "method": {"name": "r²SCAN", "program": "dft", "known_error": "In our tests on 74 crystals, none a known magnet or with a U, 83 quadrupole couplings lay typically 10% from the measured ones, but small ones can be far off, and in four salts with nearly degenerate d orbitals Fe's Mössbauer splittings were mostly 1.6 to 3 times too large."}, "notes": ["The gradients are for atoms at rest. Vzz is the tensor's principal value of largest size. A coupling is the size of eQVzz/h, for the isotope's tabulated quadrupole moment Q (Stone, IAEA, INDC(NDS)-0833, 2021). A site's number counts its element's sites in the structure's order.", "The gradients are those of the magnetic state, whose order, uneven filling of the orbitals or slight distortion can give a site a gradient or an asymmetry that the structure's symmetry forbids. Where it makes a site's atoms differ, the largest is given. An NQR line leaves out the hyperfine field of that order, which would split it.", "The remaining notes are on the crystal's structure and ground state.", "Where the moments lie on non-metals, the gap in r²SCAN can be far narrower than a hybrid functional's.", "r²SCAN can choose the wrong magnetic order, or give one to a crystal that really has none."], "structure": {"cell": {"a": 4.012, "b": 6.845, "c": 7.146, "alpha": 78.82, "beta": 88.46, "gamma": 74.44}, "sites": [["Ca", "2i", 0.0577, 0.2789, 0.3682], ["Ca", "2i", 0.3272, 0.7374, 0.1178], ["N", "2i", 0.136, 0.4557, 0.9638], ["N", "2i", 0.4039, 0.5042, 0.4296], ["Se", "2i", 0.2886, 0.0021, 0.7418]], "relaxed_in": "r²SCAN", "starting_structure": "a calculated one from the Alexandria database"}, "values": {"sites": {"Ca1": {"Vzz_1e21_V_per_m2": -2.49, "asymmetry": 0.56, "isotope": "43Ca", "quadrupole_coupling_size_MHz": 2.45, "highest_NQR_line_MHz": 0.509}, "Ca2": {"Vzz_1e21_V_per_m2": 2.66, "asymmetry": 0.71, "isotope": "43Ca", "quadrupole_coupling_size_MHz": 2.63, "highest_NQR_line_MHz": 0.533}, "N1": {"Vzz_1e21_V_per_m2": 0.67, "asymmetry": 0.77, "Vzz_axis": "at 61° to its shortest bond (to N)", "isotope": "14N", "quadrupole_coupling_size_MHz": 0.332, "highest_NQR_line_MHz": 0.313}, "N2": {"Vzz_1e21_V_per_m2": -2.31, "asymmetry": 0.2, "Vzz_axis": "at 90° to its shortest bond (to N)", "isotope": "14N", "quadrupole_coupling_size_MHz": 1.14, "highest_NQR_line_MHz": 0.914}, "Se": {"Vzz_1e21_V_per_m2": 3.0, "asymmetry": 0.38}}}, "ground_state": {"method": "r²SCAN", "program": "dft", "energy_above_hull_meV_per_atom": 45, "magnetic_order": "antiferromagnetic"}, "notes_on_the_results": {"notes": ["By Löwdin's projections, N1's p orbital along the axis of Vzz holds 1.28 electrons, and the two across it 1.28 each on average; N2's p orbital along the axis of Vzz holds 1.36 electrons, and the two across it 1.26 each on average. These counts move charge from anions to cations, so they compare only between sites with like neighbours, and to about 0.03 electron. In our tests an imbalance of under 0.2 electron followed the gradient poorly.", "The remaining notes are on the crystal's structure and ground state.", "The crystal's relaxation began in space group C2/c with 10 atoms in the primitive cell, and didn't keep that symmetry."]}, "run_times": {"this_property": ["r²SCAN single point with electric field gradients (20 atoms, 120 k-points, spin-polarised): 29 s on 16 vCPUs (AMD EPYC).", "r²SCAN single point (20 atoms, 120 k-points, spin-polarised): 46 s on 16 vCPUs (AMD EPYC).", "Together these used 20 vCPU-minutes."]}}